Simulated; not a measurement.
{"material": "monolayer α-In₂Se₃ (tetrahedral In down) on Cu(110)", "family": "contacts to monolayer semiconductors", "design": {"channel": "tetra-down-In2Se3", "contact": "Cu", "face": "(110)"}, "system": "monolayer α-In₂Se₃ (tetrahedral In down) on Cu(110)", "channel": "α-In₂Se₃ (tetrahedral In down)", "contact": "Cu", "contact_structure": "fcc", "contact_face": "(110)", "method": "One unstrained sheet on a slab of the contact, relaxed in r²SCAN+rVV10 by our DFT code, with 0.1 eV of Gaussian smearing, from a structure that the learned potential PET-MAD had chosen and relaxed. The Fermi level and the electrostatic potential are from r²SCAN+rVV10 single points in our DFT code. The work of separation is from r²SCAN+rVV10 single points on the whole and its two parts, in our DFT code. The free sheet's HSE06 band edges, from our DFT code, with corrections for spin–orbit coupling and the k-mesh from r²SCAN+rVV10 in VASP 6.6.1 (our patched build), are placed by the electrostatic potential at the sheet's innermost atoms. The values are the cells' weighted mean. The sheet can shift the work function even of this contact's underside, so that is taken from a single point on each bare slab, with the contact's atoms left in place, in r²SCAN+rVV10 in our DFT code. The change in the vacuum level is counted from that bare underside too, so it includes any change that the sheet makes by moving the contact's top atoms.", "check_against_measurements": {"summary": "Against published spectra of 18 monolayers on clean conductors (such as those of Bruix et al.), hole barriers were 0.20 eV off (root mean square, and 0.64 at worst), and the change from one channel to another 0.13 eV off, while three monolayer transistors' electron barriers (Xing et al. and Liu et al.) were 0.16 to 0.63 eV under the calculated ones. The change from one contact to another is much less sure: in those spectra it was 0.23 eV off, no better than predicting no change (0.20), and in devices, mostly of thicker flakes that were calculated as one sheet, it was 0.34 eV off against 0.42, a gain that rests on one laboratory's series, with only 5 of 14 large calculated changes measured at half their size or more. One more measured contact gave no result, as its relaxation didn't settle. A later comparison, with one spectrum each of MoSSe, WSSe, PtTe₂, phosphorene, arsenene and PbI₂ (such as that of Sakano et al.), was worse: their hole barriers were 0.38 eV off (0.73 for phosphorene), and a change of channel 0.41 eV, against 0.73 for predicting none. Beyond those, only the dichalcogenides of Mo and W, PtSe₂, InSe and GaSe were compared. The other properties, the metallic compounds and most of the other contacts weren't.", "properties": {"electron barrier": {"bar": "missed, with an error of 0.23 eV in a change of contact in spectra, against 0.20 for predicting no change, though it met the bar in devices and, over all the spectra, for a change of channel", "least_change_taken_as_resolved": "0.45 eV"}, "hole barrier": {"bar": "missed, with an error of 0.23 eV in a change of contact in spectra, against 0.20 for predicting no change, though it met the bar in devices and, over all the spectra, for a change of channel", "least_change_taken_as_resolved": "0.45 eV"}}, "failed": {"a barrier's change between two contacts, against spectra": "an error in a change of 0.23 eV, against a bar of 0.40 and 0.20 for predicting no change, though it beat that against devices"}}, "limits": "This is an ideal, clean and static contact to an undoped sheet, unlike a metal that is evaporated straight onto one. The free sheet's edges are moved rigidly, which leaves out the contact's screening of the gap and the mixing of their states. Barriers read from transistors can be far lower. Only pure Fe, Co and Ni have spin, and no charge density wave is looked for, though a contact's free top layer can relax into one. A thin slab's work function and the change in its vacuum level swing with its thickness, and the sheet can settle differently on each slab. Here the two slabs' changes are 0.08 eV apart (1.8% of the work function).", "notes": ["its edges are moved with the potential at its middle, so once carriers enter a band that lies on one side, the barriers can be off by about 0.3 eV"], "caution": "Some of these results are doubtful; see the notes after them.", "definitions": "The electron barrier is the sheet's conduction edge less the Fermi level, and the hole barrier the Fermi level less its valence edge. The spacing is between the two facing planes of atoms. The work of separation parts the two without letting either relax.", "free_sheet": {"structure": "α", "lattice_A": [4.028, 4.028], "ionisation_energy_eV": 5.498, "electron_affinity_eV": 3.96}, "values": {"electron_barrier_eV": 0.183, "hole_barrier_eV": 1.355, "work_function_of_slab_underside_eV": 4.473, "vacuum_level_change_on_adding_sheet_eV": 1.047, "rigid_work_of_separation_J_per_m2": 0.904, "spacing_between_outer_planes_A": 2.308}, "cells": [{"contact_thickness": "7 planes", "contact_strains": [-0.0002, -0.0204], "area_A2": 70.25, "weight": 0.5, "values": {"electron_barrier_eV": 0.149, "hole_barrier_eV": 1.389, "work_function_of_slab_underside_eV": 4.396, "vacuum_level_change_on_adding_sheet_eV": 1.087, "rigid_work_of_separation_J_per_m2": 0.891, "spacing_between_outer_planes_A": 2.32}, "largest_force_eV_per_A": 0.02, "structure_from_learned_potential": {"cell_A": [[0.0, 6.976, 0.0], [-10.07, -3.488, 0.0], [0.0, 0.0, 30.687]], "symbols": ["Se", "In", "Se", "In", "Se", "Se", "In", "Se", "In", "Se", "Se", "In", "Se", "In", "Se", "Se", "In", "Se", "In", "Se", "Se", "In", "Se", "In", "Se", "Cu", "Cu", "Cu", "Cu", "Cu", "Cu", "Cu", "Cu", "Cu", "Cu", "Cu", "Cu", "Cu", "Cu", "Cu", "Cu", "Cu", "Cu", "Cu", "Cu", "Cu", "Cu", "Cu", "Cu", "Cu", "Cu", "Cu", "Cu", "Cu", "Cu", "Cu", "Cu", "Cu", "Cu", "Cu", "Cu", "Cu", "Cu", "Cu", "Cu", "Cu", "Cu", "Cu", "Cu", "Cu", "Cu", "Cu", "Cu", "Cu", "Cu", "Cu", "Cu", "Cu", "Cu", "Cu", "Cu"], "positions_A": [[-15.437, -0.046, 16.905], [-15.424, 2.272, 18.184], [-15.391, 2.602, 20.67], [-13.374, 1.473, 22.381], [-15.394, 0.296, 23.671], [-11.411, 0.004, 16.761], [-11.435, 2.294, 18.158], [-11.375, 2.595, 20.659], [-9.36, 1.471, 22.378], [-11.368, 0.3, 23.687], [-13.444, 3.477, 16.809], [-13.386, 5.772, 18.169], [-13.376, 6.086, 20.666], [-11.37, 4.964, 22.383], [-13.382, 3.787, 23.681], [-7.397, -0.052, 16.921], [-7.402, 2.27, 18.186], [-7.348, 2.603, 20.67], [-5.323, 1.468, 22.378], [-7.342, 0.296, 23.671], [-9.397, 3.464, 16.848], [-9.455, 5.766, 18.18], [-9.369, 6.088, 20.672], [-7.341, 4.956, 22.379], [-9.356, 3.785, 23.677], [-0.019, 3.488, 14.542], [0.0, -0.003, 14.533], [-2.514, 3.486, 14.536], [-2.525, -0.003, 14.529], [-5.045, 3.486, 14.542], [-5.024, 0.001, 14.535], [-7.565, 3.49, 14.528], [-7.554, -0.0, 14.547], [-8.814, 1.73, 13.31], [-8.814, -1.732, 13.308], [-1.261, 5.244, 13.299], [-1.261, 1.729, 13.301], [-3.779, 5.216, 13.307], [-3.78, 1.757, 13.304], [-6.296, -1.741, 13.313], [-6.296, 1.74, 13.313], [-7.552, 3.488, 12.038], [-7.552, 0.0, 12.038], [-10.07, -3.488, 12.038], [-10.07, 0.0, 12.038], [-2.517, 0.0, 12.038], [-2.517, 3.488, 12.038], [-5.035, 0.0, 12.038], [-5.035, 3.488, 12.038], [-6.294, -1.744, 10.745], [-6.294, 1.744, 10.745], [-8.811, -1.744, 10.745], [-8.811, 1.744, 10.745], [-1.259, 1.744, 10.745], [-1.259, 5.232, 10.745], [-3.776, 1.744, 10.745], [-3.776, 5.232, 10.745], [-5.035, 0.0, 9.491], [-5.035, 3.488, 9.491], [-7.552, 0.0, 9.491], [-7.552, 3.488, 9.491], [0.0, 3.488, 9.491], [0.0, 6.976, 9.491], [-2.517, 3.488, 9.491], [-2.517, 0.0, 9.491], [-3.776, 1.744, 8.168], [-3.776, 5.232, 8.168], [-6.294, 1.744, 8.168], [-6.294, -1.744, 8.168], [-8.811, 1.744, 8.168], [-8.811, -1.744, 8.168], [-1.259, 5.232, 8.168], [-1.259, 1.744, 8.168], [-2.517, 3.488, 7.0], [-2.517, 0.0, 7.0], [-5.035, 3.488, 7.0], [-5.035, 0.0, 7.0], [-7.552, 3.488, 7.0], [-7.552, 0.0, 7.0], [0.0, 0.0, 7.0], [0.0, 3.488, 7.0]]}, "structure_after_dft": {"cell_A": [[0.0, 6.976, 0.0], [-10.07, -3.488, 0.0], [0.0, 0.0, 30.687]], "symbols": ["Se", "In", "Se", "In", "Se", "Se", "In", "Se", "In", "Se", "Se", "In", "Se", "In", "Se", "Se", "In", "Se", "In", "Se", "Se", "In", "Se", "In", "Se", "Cu", "Cu", "Cu", "Cu", "Cu", "Cu", "Cu", "Cu", "Cu", "Cu", "Cu", "Cu", "Cu", "Cu", "Cu", "Cu", "Cu", "Cu", "Cu", "Cu", "Cu", "Cu", "Cu", "Cu", "Cu", "Cu", "Cu", "Cu", "Cu", "Cu", "Cu", "Cu", "Cu", "Cu", "Cu", "Cu", "Cu", "Cu", "Cu", "Cu", "Cu", "Cu", "Cu", "Cu", "Cu", "Cu", "Cu", "Cu", "Cu", "Cu", "Cu", "Cu", "Cu", "Cu", "Cu", "Cu"], "positions_A": [[-15.43, -0.073, 16.913], [-15.421, 2.244, 18.183], [-15.396, 2.607, 20.676], [-13.372, 1.491, 22.361], [-15.392, 0.313, 23.672], [-11.406, -0.03, 16.746], [-11.439, 2.241, 18.159], [-11.373, 2.607, 20.668], [-9.362, 1.488, 22.369], [-11.371, 0.315, 23.688], [-13.446, 3.446, 16.804], [-13.37, 5.731, 18.168], [-13.38, 6.095, 20.671], [-11.37, 4.982, 22.365], [-13.382, 3.802, 23.68], [-7.401, -0.079, 16.93], [-7.403, 2.244, 18.186], [-7.349, 2.607, 20.678], [-5.323, 1.485, 22.366], [-7.342, 0.314, 23.675], [-9.401, 3.432, 16.852], [-9.464, 5.728, 18.182], [-9.365, 6.096, 20.68], [-7.342, 4.971, 22.373], [-9.359, 3.802, 23.682], [-0.01, 3.489, 14.534], [0.013, -0.0, 14.527], [-2.514, 3.489, 14.527], [-2.523, -0.001, 14.523], [-5.05, 3.487, 14.541], [-5.02, 0.002, 14.522], [-7.56, 3.491, 14.508], [-7.542, -0.001, 14.548], [-8.81, 1.728, 13.311], [-8.811, -1.728, 13.309], [-1.258, 5.246, 13.305], [-1.258, 1.729, 13.308], [-3.777, 5.216, 13.308], [-3.778, 1.76, 13.307], [-6.293, -1.739, 13.311], [-6.293, 1.739, 13.311], [-7.552, 3.488, 12.036], [-7.552, 0.0, 12.036], [-10.07, -3.488, 12.036], [-10.07, 0.0, 12.036], [-2.517, 0.0, 12.036], [-2.517, 3.488, 12.036], [-5.035, 0.0, 12.036], [-5.035, 3.488, 12.036], [-6.294, -1.744, 10.745], [-6.294, 1.744, 10.745], [-8.811, -1.744, 10.745], [-8.811, 1.744, 10.745], [-1.259, 1.744, 10.745], [-1.259, 5.232, 10.745], [-3.776, 1.744, 10.745], [-3.776, 5.232, 10.745], [-5.035, 0.0, 9.493], [-5.035, 3.488, 9.493], [-7.552, 0.0, 9.493], [-7.552, 3.488, 9.493], [0.0, 3.488, 9.493], [0.0, 6.976, 9.493], [-2.517, 3.488, 9.493], [-2.517, 0.0, 9.493], [-3.776, 1.744, 8.176], [-3.776, 5.232, 8.176], [-6.294, 1.744, 8.176], [-6.294, -1.744, 8.176], [-8.811, 1.744, 8.176], [-8.811, -1.744, 8.176], [-1.259, 5.232, 8.176], [-1.259, 1.744, 8.176], [-2.517, 3.488, 7.005], [-2.517, 0.0, 7.005], [-5.035, 3.488, 7.005], [-5.035, 0.0, 7.005], [-7.552, 3.488, 7.005], [-7.552, 0.0, 7.005], [0.0, 0.0, 7.005], [0.0, 3.488, 7.005]]}}, {"contact_thickness": "8 planes", "contact_strains": [-0.0002, -0.0204], "area_A2": 70.25, "weight": 0.5, "values": {"electron_barrier_eV": 0.216, "hole_barrier_eV": 1.321, "work_function_of_slab_underside_eV": 4.549, "vacuum_level_change_on_adding_sheet_eV": 1.006, "rigid_work_of_separation_J_per_m2": 0.917, "spacing_between_outer_planes_A": 2.295}, "largest_force_eV_per_A": 0.037, "structure_from_learned_potential": {"cell_A": [[0.0, 6.976, 0.0], [-10.07, -3.488, 0.0], [0.0, 0.0, 31.996]], "symbols": ["Se", "In", "Se", "In", "Se", "Se", "In", "Se", "In", "Se", "Se", "In", "Se", "In", "Se", "Se", "In", "Se", "In", "Se", "Se", "In", "Se", "In", "Se", "Cu", "Cu", "Cu", "Cu", "Cu", "Cu", "Cu", "Cu", "Cu", "Cu", "Cu", "Cu", "Cu", "Cu", "Cu", "Cu", "Cu", "Cu", "Cu", "Cu", "Cu", "Cu", "Cu", "Cu", "Cu", "Cu", "Cu", "Cu", "Cu", "Cu", "Cu", "Cu", "Cu", "Cu", "Cu", "Cu", "Cu", "Cu", "Cu", "Cu", "Cu", "Cu", "Cu", "Cu", "Cu", "Cu", "Cu", "Cu", "Cu", "Cu", "Cu", "Cu", "Cu", "Cu", "Cu", "Cu", "Cu", "Cu", "Cu", "Cu", "Cu", "Cu", "Cu", "Cu"], "positions_A": [[-17.275, 3.301, 18.198], [-17.309, 5.625, 19.47], [-17.272, 5.578, 21.978], [-15.247, 4.382, 23.68], [-17.261, 3.223, 24.977], [-13.229, 3.326, 18.161], [-13.176, 5.637, 19.47], [-13.218, 5.573, 21.983], [-11.219, 4.392, 23.692], [-13.234, 3.224, 24.984], [-15.248, 6.778, 18.215], [-15.239, 9.104, 19.471], [-15.242, 9.069, 21.977], [-13.23, 7.874, 23.686], [-15.248, 6.711, 24.973], [-9.21, 3.349, 18.11], [-9.272, 5.645, 19.467], [-9.216, 5.567, 21.985], [-7.196, 4.383, 23.683], [-9.206, 3.226, 24.991], [-11.233, 6.858, 18.049], [-11.204, 9.128, 19.467], [-11.214, 9.051, 21.984], [-9.211, 7.877, 23.69], [-11.22, 6.717, 24.996], [0.0, 3.472, 15.83], [0.0, -0.015, 15.82], [-2.509, 3.476, 15.846], [-2.521, -0.015, 15.828], [-5.034, 3.479, 15.836], [-5.031, -0.005, 15.82], [-7.562, 3.481, 15.833], [-7.548, -0.011, 15.832], [-8.814, 1.723, 14.597], [-8.815, -1.741, 14.596], [-1.259, 5.23, 14.595], [-1.26, 1.724, 14.597], [-3.773, 5.215, 14.597], [-3.771, 1.751, 14.6], [-6.294, -1.752, 14.597], [-6.295, 1.745, 14.597], [-7.552, 3.488, 13.329], [-7.552, 0.0, 13.329], [-10.07, -3.488, 13.329], [-10.07, 0.0, 13.329], [-2.517, 0.0, 13.329], [-2.517, 3.488, 13.329], [-5.035, 0.0, 13.329], [-5.035, 3.488, 13.329], [-6.294, -1.744, 12.038], [-6.294, 1.744, 12.038], [-8.811, -1.744, 12.038], [-8.811, 1.744, 12.038], [-1.259, 1.744, 12.038], [-1.259, 5.232, 12.038], [-3.776, 1.744, 12.038], [-3.776, 5.232, 12.038], [-5.035, 0.0, 10.772], [-5.035, 3.488, 10.772], [-7.552, 0.0, 10.772], [-7.552, 3.488, 10.772], [0.0, 3.488, 10.772], [0.0, 6.976, 10.772], [-2.517, 3.488, 10.772], [-2.517, 0.0, 10.772], [-3.776, 1.744, 9.494], [-3.776, 5.232, 9.494], [-6.294, 1.744, 9.494], [-6.294, -1.744, 9.494], [-8.811, 1.744, 9.494], [-8.811, -1.744, 9.494], [-1.259, 5.232, 9.494], [-1.259, 1.744, 9.494], [-2.517, 3.488, 8.182], [-2.517, 0.0, 8.182], [-5.035, 3.488, 8.182], [-5.035, 0.0, 8.182], [-7.552, 3.488, 8.182], [-7.552, 0.0, 8.182], [0.0, 0.0, 8.182], [0.0, 3.488, 8.182], [-1.259, 5.232, 7.0], [-1.259, 1.744, 7.0], [-3.776, 5.232, 7.0], [-3.776, 1.744, 7.0], [-6.294, -1.744, 7.0], [-6.294, 1.744, 7.0], [-8.811, -1.744, 7.0], [-8.811, 1.744, 7.0]]}, "structure_after_dft": {"cell_A": [[0.0, 6.976, 0.0], [-10.07, -3.488, 0.0], [0.0, 0.0, 31.996]], "symbols": ["Se", "In", "Se", "In", "Se", "Se", "In", "Se", "In", "Se", "Se", "In", "Se", "In", "Se", "Se", "In", "Se", "In", "Se", "Se", "In", "Se", "In", "Se", "Cu", "Cu", "Cu", "Cu", "Cu", "Cu", "Cu", "Cu", "Cu", "Cu", "Cu", "Cu", "Cu", "Cu", "Cu", "Cu", "Cu", "Cu", "Cu", "Cu", "Cu", "Cu", "Cu", "Cu", "Cu", "Cu", "Cu", "Cu", "Cu", "Cu", "Cu", "Cu", "Cu", "Cu", "Cu", "Cu", "Cu", "Cu", "Cu", "Cu", "Cu", "Cu", "Cu", "Cu", "Cu", "Cu", "Cu", "Cu", "Cu", "Cu", "Cu", "Cu", "Cu", "Cu", "Cu", "Cu", "Cu", "Cu", "Cu", "Cu", "Cu", "Cu", "Cu", "Cu"], "positions_A": [[-17.295, 3.409, 18.178], [-17.304, 5.737, 19.458], [-17.252, 5.617, 21.973], [-15.232, 4.424, 23.662], [-17.253, 3.271, 24.967], [-13.256, 3.427, 18.11], [-13.192, 5.737, 19.446], [-13.216, 5.612, 21.967], [-11.199, 4.433, 23.646], [-13.213, 3.27, 24.965], [-15.254, 6.89, 18.194], [-15.256, 9.228, 19.453], [-15.233, 9.106, 21.968], [-13.209, 7.918, 23.65], [-15.229, 6.759, 24.963], [-9.191, 3.443, 18.057], [-9.293, 5.738, 19.44], [-9.192, 5.608, 21.969], [-7.182, 4.425, 23.665], [-9.197, 3.268, 24.974], [-11.252, 6.943, 17.995], [-11.211, 9.229, 19.418], [-11.204, 9.094, 21.955], [-9.202, 7.918, 23.653], [-11.207, 6.757, 24.976], [-0.004, 3.487, 15.807], [-0.002, -0.001, 15.805], [-2.511, 3.49, 15.816], [-2.535, -0.002, 15.804], [-5.047, 3.486, 15.828], [-5.03, 0.004, 15.799], [-7.572, 3.491, 15.817], [-7.538, -0.003, 15.821], [-8.81, 1.728, 14.602], [-8.811, -1.731, 14.6], [-1.262, 5.244, 14.598], [-1.261, 1.73, 14.599], [-3.781, 5.216, 14.603], [-3.78, 1.759, 14.601], [-6.295, -1.752, 14.606], [-6.298, 1.75, 14.606], [-7.552, 3.488, 13.322], [-7.552, 0.0, 13.322], [-10.07, -3.488, 13.322], [-10.07, 0.0, 13.322], [-2.517, 0.0, 13.322], [-2.517, 3.488, 13.322], [-5.035, 0.0, 13.322], [-5.035, 3.488, 13.322], [-6.294, -1.744, 12.044], [-6.294, 1.744, 12.044], [-8.811, -1.744, 12.044], [-8.811, 1.744, 12.044], [-1.259, 1.744, 12.044], [-1.259, 5.232, 12.044], [-3.776, 1.744, 12.044], [-3.776, 5.232, 12.044], [-5.035, 0.0, 10.778], [-5.035, 3.488, 10.778], [-7.552, 0.0, 10.778], [-7.552, 3.488, 10.778], [0.0, 3.488, 10.778], [0.0, 6.976, 10.778], [-2.517, 3.488, 10.778], [-2.517, 0.0, 10.778], [-3.776, 1.744, 9.512], [-3.776, 5.232, 9.512], [-6.294, 1.744, 9.512], [-6.294, -1.744, 9.512], [-8.811, 1.744, 9.512], [-8.811, -1.744, 9.512], [-1.259, 5.232, 9.512], [-1.259, 1.744, 9.512], [-2.517, 3.488, 8.202], [-2.517, 0.0, 8.202], [-5.035, 3.488, 8.202], [-5.035, 0.0, 8.202], [-7.552, 3.488, 8.202], [-7.552, 0.0, 8.202], [0.0, 0.0, 8.202], [0.0, 3.488, 8.202], [-1.259, 5.232, 7.033], [-1.259, 1.744, 7.033], [-3.776, 5.232, 7.033], [-3.776, 1.744, 7.033], [-6.294, -1.744, 7.033], [-6.294, 1.744, 7.033], [-8.811, -1.744, 7.033], [-8.811, 1.744, 7.033]]}}], "notes_on_the_results": {"notes": ["the sheet is polar, so its ionisation energy and affinity are those of the side that faces the contact; on the free sheet's far side the vacuum level differs from that side's by +1.36 eV, in r²SCAN+rVV10", "in the slab's own method the sheet's conduction edge lies at +0.02 eV from the Fermi level, so with 0.1 eV of smearing electrons enter that band and hold the Fermi level there; the electron barrier uses HSE06's edge with its spin–orbit shift, which lies at +0.17 eV from that one", "some of the sheet's atoms lie about a bond's length from the contact's, so mixed states may lie in its gap"]}, "run_times": ["starting structure from the learned potential PET-MAD, 2 runs (81 to 89 atoms): 45 to 50 s each on 16 vCPUs (AMD EPYC).", "r²SCAN+rVV10 relaxation in our DFT code, 2 runs (81 to 89 atoms): 414 to 863 s each on 16 vCPUs (AMD EPYC).", "r²SCAN+rVV10 single point in our DFT code, 2 runs (81 to 89 atoms): 161 to 224 s each on 60 vCPUs (AMD EPYC).", "r²SCAN+rVV10 single points on the whole and its two parts in our DFT code, 2 runs (81 to 89 atoms): 473 to 486 s each on 16 vCPUs (AMD EPYC).", "single point in r²SCAN+rVV10, in our DFT code, 2 runs (56 to 64 atoms): 61 to 148 s each on 16 vCPUs (Intel Xeon)."]}